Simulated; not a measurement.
{"kind": "a ferroelectric domain wall's energy and its barrier to moving", "material": "ZrO₂", "phase": "the polar orthorhombic phase (Pca2₁), with its long axis a, its polar and spacer layers of oxygen stacked along b, and its polar axis c. Its non-polar parent is taken as the cubic fluorite", "condition": "a bulk crystal strained across its polar axis, by −2% in both directions, with c relaxed, as in a film", "wall": "180° wall on (010), with the tetragonal pattern reversed and the polar layers in register, which is locally Pbca", "domains": "B is A under the operation (a,b,−c) about a cation's site of the cubic fluorite. The tetragonal pattern is the oxygen columns' alternating shift along a.", "route": "As the wall moves, each oxygen stays within its own tetrahedron of cations. A layer at the wall can shear into the monoclinic phase, which may be lower, and isn't counted as a form of this wall.", "method": "Plane-wave PAW DFT at 0 K, with no applied field and no zero-point energy, in our DFT code, whose builds are named with the runs below. The main method is r²SCAN+rVV10, on whose forces the structures were relaxed. The periodic cell has 132 sites and two walls, and is 55 Å long. Its first two vectors are the single domain's, and its third was free, under that domain's own stress, so that the energies are enthalpies. The two domains were joined at a plane and relaxed, from 1 start. The learned potential PET-MAD then relaxed 15 shaken or shifted copies of one wall, and found no other low form that passed our tests, which bar a sheared one. The step is a climbing elastic band of 11 images, on which one wall moves by 4.96 Å to its next like place, everywhere at once. PET-MAD relaxed 4 starting paths, and DFT 2 of them, with steps that the potential proposed. The barrier counts from the wall's own form, and a band can pass a monoclinic layer that lies lower than its images show. For those starts and steps, a rough term for long-range electric fields was added to the potential. All that was done again in r²SCAN and PBEsol, each from its own relaxed crystal. The values in LDA and HSE06 are single points on the main method's structures, stretched to each one's own lattice, which tend to agree better than separate relaxations would. Our DFT code's energies are on a 4×4×1 k-mesh through Γ, where the relaxations had it shifted, at a cutoff of 540 eV (510 in HSE06). Its search for lower electronic states was on for each of those points, which were closed shells, without spin. A real wall moves far more easily, by small nuclei and with the help of heat.", "numerical_checks": "In a few early wurtzites and PbTiO₃, VASP's wall energies and barriers on the same structures lay within 3% of these. In 19 walls a search three times as wide changed no energy by over 0.1%, and lowered no barrier by over 3.4 mJ/m² (7%). In short cells of 17 wurtzites and PbTiO₃ the RPA's wall energies lay 3 to 14% over r²SCAN's, and its barriers within 9%. In AgI, CuI and CuBr its energies were 25 to 290% higher, and its barriers up to 41%. In nine fluorites its energies lay within 3%, but for the Pbca wall's, which were about 10 mJ/m² (35 to 71%) lower, and its barriers were up to 54% higher. In longer cells GaN's values moved by under 1%, and the energy and barrier of PbTiO₃'s 90° wall by 1.5 and 11%.", "series": ["The 180° wall on (010), with the tetragonal pattern reversed and the polar layers in register, which is locally Pbca, moving so that each oxygen stays within its own tetrahedron of cations, in bulk ZrO₂ that is strained across its polar axis, changing the biaxial strain"], "lab_check": "No measured wall energy, barrier or binding energy was found for HfO₂ or ZrO₂, so these values are unchecked. Of the first twelve 180° walls calculated in Hf₀.₅Zr₀.₅O₂, the main method's lowest is the one that is locally Pbca, which is the one that has been imaged (PMC8814215). That is a weak test, since earlier calculations agree. A preprint's line scans find more La at two of HfO₂'s walls than in the domains (arXiv:2603.15041), and our mark, set beforehand, was that La paired with a vacancy binds by over 0.05 eV at more than half of the walls. It does so at four of the six that were calculated, one of them by only 0.07 eV, and the other two give no binding, since the vacancy hops. That too is weak, as it tests only a sign, and our rule for telling a hop was settled after those runs.", "wall_energy_mJ_per_m2": {"r²SCAN+rVV10": -60.7, "r²SCAN": -51.9, "PBEsol": -51.2, "LDA": -56.1, "HSE06": -46.1}, "barrier_to_one_step_mJ_per_m2": {"r²SCAN+rVV10": 399.7, "r²SCAN": 389.3, "PBEsol": 358.8, "LDA": 350.7, "HSE06": 369.7}, "agreement": "The methods agree on the sign of the wall's energy, and span 24% of the largest value. The methods agree on the sign of the barrier, and span 12% of the largest value.", "frame": "The wall lies in the xy plane, with the domain A above it and B below, and a step moves it upwards, so that B grows. From the non-polar parent, A's cations are shifted against its anions towards +x, and B's towards −x, and at a 90° wall both towards +z as well. A row is a line of atoms along x.", "in_r²SCAN+rVV10": {"single_domain": {"lattice_Å": {"a": 5.166, "b": 4.959, "c": 5.152}, "tensile_stress_GPa": {"a": -10.2, "b": -9.5, "c": 0.0}, "change_of_polarisation_as_the_wall_passes_by_Berry_phases_µC_per_cm2": 121.3}, "expansion_across_the_wall_pm": -4, "offset_of_A's_cation_lattice_from_B's_along_x_and_y_pm": [-7, 0], "rows_across_the_wall": {"columns": "element, height above the wall (Å), shift along x (Å) from the middle of its four cations in the cubic parent", "rows": ["O -7.4 0.611", "O -7.4 0.613", "O -5.0 0.003", "O -5.0 0.001", "O -2.5 0.635", "O -2.5 0.646", "O 0.0 0.016", "O 0.0 -0.015", "O 2.5 -0.648", "O 2.5 -0.636", "O 5.0 -0.002", "O 5.0 -0.002", "O 7.4 -0.612", "O 7.4 -0.610"]}, "bonds_and_charges": {"about": "An ion's neighbours are the counter-ions within 1.27 times the mean of its three shortest bonds.", "in_a_domain": {"O": {"least_and_most_Bader_charge": [-1.35, -1.34]}, "Zr": {"ions_by_number_of_neighbours": {"7": 4}, "shortest_mean_longest_bond_Å": [2.017, 2.143, 2.223], "least_and_most_Bader_charge": [2.69, 2.69]}}, "within_2.9_Å_of_the_wall": {"O": {"least_and_most_Bader_charge": [-1.35, -1.34]}, "Zr": {"ions_by_number_of_neighbours": {"7": 4}, "shortest_mean_longest_bond_Å": [2.017, 2.141, 2.214], "least_and_most_Bader_charge": [2.69, 2.69]}}, "the_same_at_the_top_of_the_step": {"O": {"least_and_most_Bader_charge": [-1.36, -1.31]}, "Zr": {"ions_by_number_of_neighbours": {"7": 2, "8": 2}, "shortest_mean_longest_bond_Å": [2.022, 2.178, 2.486], "least_and_most_Bader_charge": [2.68, 2.71]}}}, "step": {"wall's_area_in_the_cell_Å2": 26.6, "images'_energies_meV": [0, 72, 284, 543, 664, 459, 276, 460, 664, 542, 280, 70, 0], "share_of_the_step's_dipole_by_formal_charges": [0.0, 0.06, 0.15, 0.25, 0.37, 0.49, 0.5, 0.5, 0.63, 0.74, 0.85, 0.94, 1.0], "furthest_move": "O, by 1.84 Å", "order": "The cell's 2 moving rows go one after another.", "field_that_would_tilt_every_image_below_the_start_to_first_order_MV_per_cm": 21.0}}, "in_r²SCAN": {"lattice_Å": {"a": 5.18, "b": 4.97, "c": 5.164}, "tensile_stress_GPa": {"a": -9.8, "b": -9.5, "c": 0.0}, "change_of_polarisation_as_the_wall_passes_by_Berry_phases_µC_per_cm2": 118.0}, "in_PBEsol": {"lattice_Å": {"a": 5.151, "b": 4.949, "c": 5.142}, "tensile_stress_GPa": {"a": -9.8, "b": -9.2, "c": 0.0}, "change_of_polarisation_as_the_wall_passes_by_Berry_phases_µC_per_cm2": 122.0}, "band_edges": {"about": "On the k-mesh, with the potentials lined up in the middles of the domains.", "r²SCAN+rVV10": {"gap_of_a_single_domain_eV": 4.381, "gap_of_the_cell_with_walls_eV": 4.348, "shifts_of_its_valence_and_conduction_edges_eV": [0.0, -0.04]}, "HSE06": {"gap_of_a_single_domain_eV": 5.509, "gap_of_the_cell_with_walls_eV": 5.474, "shifts_of_its_valence_and_conduction_edges_eV": [0.0, -0.04]}}, "structure_in_r²SCAN+rVV10": {"about": "The atoms within 5.5 Å of the plane where the domains were joined, in Å.", "cell": [[5.152, 0.0, 0.0], [0.0, 5.166, 0.0], [-0.001, -0.001, 54.475]], "atoms": ["O 1.329 1.348 -4.721", "O 3.905 1.236 -4.722", "O 1.327 3.933 -5.166", "O 3.903 3.817 -5.165", "Zr 0.040 2.752 -3.801", "Zr 2.616 -0.169 -3.802", "O 1.957 0.640 -2.069", "O 4.532 1.942 -2.069", "O 1.968 3.226 -2.866", "O 4.545 4.522 -2.865", "Zr 0.027 0.173 -1.134", "Zr 2.603 2.409 -1.134", "O 1.306 1.352 0.236", "O 3.882 1.229 0.236", "O 1.275 3.813 -0.239", "O 3.852 3.934 -0.239", "Zr -0.024 2.756 1.131", "Zr 2.553 -0.175 1.130", "O 0.610 1.939 2.863", "O 3.186 0.641 2.863", "O 0.622 4.525 2.066", "O 3.198 3.221 2.066", "Zr -0.037 0.167 3.798", "Zr 2.539 2.413 3.798", "O 1.252 1.231 5.163", "O 3.829 1.349 5.162", "O 1.252 3.818 4.718", "O 3.828 3.929 4.718"]}, "run_times": ["r²SCAN+rVV10 relaxation of the unit cell in our DFT code, with starts or steps proposed by the learned potential PET-MAD, and its Berry phases, 2 runs (12 atoms): 42 to 45 s each on 8 vCPUs (AMD EPYC).", "r²SCAN+rVV10 relaxations and elastic bands of a clean wall in our DFT code, with starts or steps proposed by the learned potential PET-MAD and a rough term for long-range fields, 2 runs (132 atoms): 7,956 to 9,055 s each on 16 vCPUs (AMD EPYC, Intel Xeon).", "r²SCAN+rVV10 single points in our DFT code, with a search for lower electronic states (132 atoms): 880 s on 16 vCPUs (Intel Xeon).", "LDA relaxation of the unit cell in our DFT code, with starts or steps proposed by the learned potential PET-MAD, and its Berry phases, 2 runs (12 atoms): 42 to 87 s each on 8 vCPUs (AMD EPYC).", "LDA single points in our DFT code, with a search for lower electronic states (132 atoms): 182 s on 16 vCPUs (AMD EPYC).", "HSE06 relaxation of the unit cell in our DFT code, with starts or steps proposed by the learned potential PET-MAD, 2 runs (12 atoms): 51 to 79 s each on 8 vCPUs (AMD EPYC).", "HSE06 single points in our DFT code, with a search for lower electronic states (132 atoms): 101 s on one H100.", "r²SCAN relaxation of the unit cell in our DFT code, with starts or steps proposed by the learned potential PET-MAD, and its Berry phases, 2 runs (12 atoms): 49 to 94 s each on 8 vCPUs (AMD EPYC).", "r²SCAN relaxations and elastic bands of a clean wall in our DFT code, with starts or steps proposed by the learned potential PET-MAD and a rough term for long-range fields (132 atoms): 7,525 s on 16 vCPUs (AMD EPYC).", "r²SCAN single points in our DFT code, with a search for lower electronic states (132 atoms): 620 s on 16 vCPUs (AMD EPYC).", "PBEsol relaxation of the unit cell in our DFT code, with starts or steps proposed by the learned potential PET-MAD, and its Berry phases, 2 runs (12 atoms): 51 to 74 s each on 8 vCPUs (AMD EPYC).", "PBEsol relaxations and elastic bands of a clean wall in our DFT code, with starts or steps proposed by the learned potential PET-MAD and a rough term for long-range fields, 2 runs (132 atoms): 7,601 to 9,336 s each on 16 vCPUs (AMD EPYC, Intel Xeon).", "PBEsol single points in our DFT code, with a search for lower electronic states (132 atoms): 147 s on 16 vCPUs (AMD EPYC)."]}